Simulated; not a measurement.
{"formula": "Na2LiMoCl6", "space_group": "R3", "property": "magnetic ground state among collinear orders", "method": {"name": "r²SCAN+U (U = 2.7 eV on Mo)", "program": "dft", "known_error": "On oxides and halides with a U in our tests, it told rightly whether a magnet has a net moment or is an antiferromagnet in 158 of 184, missed measured ordered moments by 0.3 μB on average, and gave an order to 10 of 11 that really have none. Its competing phases and elements may have used any of our builds. Put on one zero, their energies agreed within 0.13 meV per atom in nine of ten, but about one magnetic run in fifty ended in another state."}, "notes": ["The moments are spins alone, and a site's is that within a sphere whose radius is about 0.4 of its atom's shortest bond. That holds only a third to three quarters of a 4d or 5d ion's spin.", "The gap in r²SCAN+U may be too narrow, but a U on Mo or W can also open a gap in a crystal that is really a metal."], "caution": "Some of these results are doubtful; see the notes after them.", "structure": {"cell": {"a": 6.71, "c": 17.554}, "sites": [["Na", "3a", 0, 0, 0], ["Na", "3a", 0, 0, 0.4906], ["Li", "3a", 0, 0, 0.2076], ["Mo", "3a", 0, 0, 0.6945], ["Cl", "9b", 0.0053, 0.3886, 0.4399], ["Cl", "9b", 0.0563, 0.7041, 0.276]], "relaxed_in": "r²SCAN+U (U = 2.7 eV on Mo)", "starting_structure": "a calculated one from the Alexandria database"}, "values": {"magnetic_order": "ferromagnetic", "kind_of_order_is_decided_in_this_method": false, "net_moment_μB_per_formula_unit": 3.0, "magnetisation_T": 0.15, "site_moments_μB": {"Mo": 2.17}, "list_of_orders": [{"order": "spins opposed in 2/3 of the Mo–Mo pairs at 6.71 Å and 1/3 at 7.02 Å", "energy_meV_per_magnetic_atom": 0.0}, {"order": "spins opposed in 1/3 of the Mo–Mo pairs at 6.71 Å and 1/6 at 7.02 Å", "energy_meV_per_magnetic_atom": 0.0}, {"order": "parallel spins", "energy_meV_per_magnetic_atom": 0}, {"order": "spins opposed in 2/3 of the Mo–Mo pairs at 6.71 Å and 2/3 at 7.02 Å", "energy_meV_per_magnetic_atom": 0.1}]}, "ground_state": {"method": "r²SCAN+U", "program": "dft", "energy_above_hull_meV_per_atom": 19}, "notes_on_the_results": {"notes": ["By their coarse meshes of k-points, the list's energies can be several meV off.", "The lowest orders that were compared lie within 1 meV per magnetic atom of each other, so in this method the crystal would order only below about 10 K, if at all, unless other pairs of spins couple more strongly.", "The magnetic order is undecided, since the lowest states are too close to rank with confidence. One of them has opposed spins and no net moment, and the values are for another.", "This is the lowest state found from six collinear starts. The list's distances and energies, per Mo, are from rougher runs with fewer k-points, on the structure relaxed from parallel spins. With the full k-points, and relaxed only where that promised a gain, the best other state lies within 0.1 meV per Mo of it. The gap depends on the order: in r²SCAN+U and on the same k-points, another state, with opposed spins and no net moment, has a gap that is 0.10 eV wider. In the rougher runs, an opposed order at +0.3 meV per Mo has a gap in r²SCAN+U that is 0.18 eV wider than parallel spins'. The list leaves out further states, from +0.3 up."]}}